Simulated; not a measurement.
{"formula": "C4H6N2O4S", "space_group": "P-1", "property": "orbital make-up of the electronic states", "method": {"name": "r²SCAN+rVV10, with Löwdin's projections of the states", "program": "our DFT code", "known_error": "In our tests on 61 crystals, our DFT code and VASP agreed within 0.05 eV on a centre and 1 point on a share nine times in ten, but another choice of orbitals often changes a share by 10 to 60% of itself, and typically moves a centre by 0.1 eV, or by 0.3 for an early metal's d and 0.7 for a metal's p."}, "notes": ["Our DFT code projects the states on free atoms' orbitals, made orthogonal by Löwdin's method, and our own script averages over energy, so counts and shares are approximate.", "A shell's centre is the mean energy of the middle 80% of its filled states, over all its element's atoms, and its marks are the means around their 10% and 90% points. Its count includes its share of the bonds, so a formally empty shell has one too.", "Energies are from the valence-band top, and states are counted down to −12 eV. A shell may have gaps between its marks, so its centre is a mean and needn't be a level. Weight in a distant band can pull a mark far out, and the centre too.", "The shares of the highest filled and the lowest empty state are means over any states that are degenerate with them. Those within 0.3 eV can differ, since a flatter band nearby can outweigh that state.", "The rest of the states lies in shells that aren't named, such as most elements' outer s, or in no orbital, as between the atoms.", "The remaining notes are on the crystal's structure and ground state.", "In a crystal of molecules, the gap in r²SCAN+rVV10 was typically 35 to 45% narrower than by G₀W₀ in our tests."], "caution": "Some of these results are doubtful; see the notes after them.", "values": {"filled_shells": {"C 2p": {"electrons_per_atom": 2.6, "centre_eV": -5.06, "lower_mark_eV": -8.9, "upper_mark_eV": -1.2}, "H 1s": {"electrons_per_atom": 0.6, "centre_eV": -6.38, "lower_mark_eV": -9.9, "upper_mark_eV": -3.4}, "O 2p": {"electrons_per_atom": 4.9, "centre_eV": -2.69, "lower_mark_eV": -7.0, "upper_mark_eV": -0.2}, "N 2p": {"electrons_per_atom": 3.4, "centre_eV": -5.45, "lower_mark_eV": -10.8, "upper_mark_eV": -1.5}, "S 3p": {"electrons_per_atom": 1.3, "centre_eV": -5.88, "lower_mark_eV": -8.7, "upper_mark_eV": -3.2}}, "shares_within_0.3_eV_of_the_valence_band_top_percent": {"O 2p": 94, "C 2p": 2, "N 2p": 2, "the rest": 1}, "shares_within_0.3_eV_of_the_conduction_band_bottom_percent": {"N 2p": 51, "C 2p": 45, "O 2p": 1, "the rest": 3}, "shares_of_the_highest_filled_state_percent": {"O 2p": 94, "N 2p": 2, "C 2p": 2, "the rest": 1}, "shares_of_the_lowest_empty_state_percent": {"N 2p": 51, "C 2p": 44, "O 2p": 2, "the rest": 3}}, "structure": {"cell": {"a": 5.242, "b": 7.399, "c": 16.416, "alpha": 86.34, "beta": 88.01, "gamma": 76.8}, "sites": [["C", "2i", 0.0162, 0.3207, 0.3124], ["C", "2i", 0.0281, 0.765, 0.5267], ["C", "2i", 0.1048, 0.8477, 0.1502], ["C", "2i", 0.1515, 0.8366, 0.067], ["C", "2i", 0.1675, 0.3269, 0.9425], ["C", "2i", 0.1686, 0.3772, 0.3686], ["C", "2i", 0.1846, 0.8229, 0.5811], ["C", "2i", 0.2181, 0.3198, 0.8593], ["H", "2i", 0.0304, 0.3498, 0.2472], ["H", "2i", 0.0451, 0.7977, 0.4618], ["H", "2i", 0.0995, 0.7442, 0.9214], ["H", "2i", 0.1165, 0.2244, 0.7515], ["H", "2i", 0.2111, 0.9156, 0.1893], ["H", "2i", 0.2777, 0.3944, 0.9808], ["H", "2i", 0.2764, 0.8174, 0.7032], ["H", "2i", 0.2987, 0.8997, 0.0368], ["H", "2i", 0.3064, 0.4607, 0.3488], ["H", "2i", 0.3299, 0.9022, 0.5637], ["H", "2i", 0.3661, 0.3798, 0.8277], ["H", "2i", 0.3289, 0.3773, 0.5222], ["O", "2i", 0.1617, 0.7473, 0.862], ["O", "2i", 0.1836, 0.205, 0.6562], ["O", "2i", 0.3745, 0.4126, 0.1281], ["O", "2i", 0.3924, 0.9344, 0.403], ["O", "2i", 0.4246, 0.3987, 0.5724], ["O", "2i", 0.426, 0.7147, 0.2947], ["O", "2i", 0.4774, 0.8441, 0.7712], ["O", "2i", 0.4799, 0.9046, 0.9148], ["N", "2i", 0.017, 0.7496, 0.0214], ["N", "2i", 0.0783, 0.233, 0.8153], ["N", "2i", 0.1471, 0.3329, 0.448], ["N", "2i", 0.1555, 0.7784, 0.6604], ["S", "2i", 0.4531, 0.226, 0.6366], ["S", "2i", 0.4571, 0.771, 0.856]], "relaxed_in": "r²SCAN+rVV10", "starting_structure": "a measured one from the Crystallography Open Database"}, "ground_state": {"method": "r²SCAN+rVV10", "program": "our DFT code", "energy_above_hull_meV_per_atom": 214, "magnetic_order": "none"}, "notes_on_the_results": {"notes": ["What a shell has below the lowest energy that is counted, as in the 2s bands of N, O and F, is left out, so its count can be short. That limit may run through a band here, so the marks and centres of N 2p may depend on it."]}, "run_times": {"this_property": ["Our DFT code, r²SCAN+rVV10 single point with density of states (68 atoms, 60 k-points, 352-point k-mesh for the density of states): 5.7 min on 16 vCPUs (Intel Xeon)."]}}